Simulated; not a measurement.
{"formula": "SrCa3Hf4O12", "space_group": "Pm", "property": "infrared spectrum", "method": {"name": "r²SCAN, from the harmonic vibrations at Γ and the Born charges", "program": "dft", "known_error": "In our tests of r²SCAN on 200 measured infrared and Raman lines of 41 crystals, half of the frequencies were within 1.6% and nine in ten within 7%, soft ones worst, but no intensity was compared with a measurement."}, "notes": ["By symmetry, the optical modes are 32A′ + 25A″, seen in both Raman and infrared spectra.", "Only a few kinds of bond are examined in naming a mode's motion, so it may also stretch others.", "The lines are at their harmonic, transverse frequencies. Stability away from Γ wasn't calculated. Intensities are areas, averaged over directions and for a mole of the formula as it's written. A relative one has the largest as 100. Brackets give the direction of the field that is absorbed. Only the main shares of the kinetic energy are given.", "The values leave out spin–orbit coupling.", "The remaining notes are on the crystal's structure and ground state.", "The gap in r²SCAN is typically 20 to 30% too narrow, by our tests."], "caution": "Some of these results are doubtful; see the notes after them.", "values": {"infrared_active_lines": 57, "strongest_line_cm-1": 239, "its_intensity_km_per_mol": 2203, "total_intensity_km_per_mol": 21741, "highest_polar_longitudinal_frequency_cm-1": 798, "lines": [{"frequency_cm-1": 87, "symmetry": "A″ (∥ b)", "relative_intensity": 1, "raman_active": true, "kinetic_energy": "Hf 78%, O 17%"}, {"frequency_cm-1": 91, "symmetry": "A″ (∥ b)", "relative_intensity": 11, "raman_active": true, "kinetic_energy": "Hf 72%, O 22%"}, {"frequency_cm-1": 108, "symmetry": "A′ (⊥ b)", "relative_intensity": 7, "raman_active": true, "kinetic_energy": "Hf 47%, Ca 22%, Sr 21%"}, {"frequency_cm-1": 108, "symmetry": "A′ (⊥ b)", "relative_intensity": 4, "raman_active": true, "kinetic_energy": "Hf 41%, Sr 32%, Ca 21%"}, {"frequency_cm-1": 112, "symmetry": "A″ (∥ b)", "relative_intensity": 0, "raman_active": true, "kinetic_energy": "Hf 98%"}, {"frequency_cm-1": 127, "symmetry": "A′ (⊥ b)", "relative_intensity": 5, "raman_active": true, "kinetic_energy": "O 71%, Ca 25%"}, {"frequency_cm-1": 128, "symmetry": "A″ (∥ b)", "relative_intensity": 43, "raman_active": true, "kinetic_energy": "Ca 41%, O 30%, Hf 25%"}, {"frequency_cm-1": 144, "symmetry": "A″ (∥ b)", "relative_intensity": 0, "raman_active": true, "kinetic_energy": "Sr 55%, Ca 26%, Hf 15%"}, {"frequency_cm-1": 151, "symmetry": "A′ (⊥ b)", "relative_intensity": 0, "raman_active": true, "kinetic_energy": "Sr 42%, Ca 30%, Hf 23%"}, {"frequency_cm-1": 157, "symmetry": "A′ (⊥ b)", "relative_intensity": 14, "raman_active": true, "kinetic_energy": "Sr 38%, Hf 28%, O 22%"}, {"frequency_cm-1": 159, "symmetry": "A″ (∥ b)", "relative_intensity": 0, "raman_active": true, "kinetic_energy": "Ca 68%, O 16%"}, {"frequency_cm-1": 170, "symmetry": "A′ (⊥ b)", "relative_intensity": 8, "raman_active": true, "kinetic_energy": "Hf 44%, Ca 32%"}, {"frequency_cm-1": 176, "symmetry": "A″ (∥ b)", "relative_intensity": 7, "raman_active": true, "kinetic_energy": "O 70%"}, {"frequency_cm-1": 177, "symmetry": "A′ (⊥ b)", "relative_intensity": 2, "raman_active": true, "kinetic_energy": "Ca 63%, Hf 25%"}, {"frequency_cm-1": 185, "symmetry": "A′ (⊥ b)", "relative_intensity": 48, "raman_active": true, "kinetic_energy": "Hf 58%, O 21%, Ca 17%"}, {"frequency_cm-1": 187, "symmetry": "A″ (∥ b)", "relative_intensity": 49, "raman_active": true, "kinetic_energy": "Hf 58%, O 37%"}, {"frequency_cm-1": 189, "symmetry": "A′ (⊥ b)", "relative_intensity": 18, "raman_active": true, "kinetic_energy": "Ca 54%, O 23%, Hf 17%"}, {"frequency_cm-1": 195, "symmetry": "A″ (∥ b)", "relative_intensity": 7, "raman_active": true, "kinetic_energy": "O 53%, Hf 41%"}, {"frequency_cm-1": 200, "symmetry": "A′ (⊥ b)", "relative_intensity": 5, "raman_active": true, "kinetic_energy": "Ca 52%, O 38%"}, {"frequency_cm-1": 207, "symmetry": "A″ (∥ b)", "relative_intensity": 0, "raman_active": true, "kinetic_energy": "O 44%, Ca 26%, Hf 22%"}, {"frequency_cm-1": 214, "symmetry": "A′ (⊥ b)", "relative_intensity": 7, "raman_active": true, "kinetic_energy": "O 55%, Ca 32%"}, {"frequency_cm-1": 219, "symmetry": "A″ (∥ b)", "relative_intensity": 0, "raman_active": true, "kinetic_energy": "Hf 36%, O 32%, Ca 30%"}, {"frequency_cm-1": 231, "symmetry": "A′ (⊥ b)", "relative_intensity": 57, "raman_active": true, "kinetic_energy": "O 54%, Ca 28%, Hf 15%"}, {"frequency_cm-1": 239, "symmetry": "A″ (∥ b)", "relative_intensity": 14, "raman_active": true, "kinetic_energy": "Hf 42%, Ca 30%, O 28%"}, {"frequency_cm-1": 239, "symmetry": "A′ (⊥ b)", "relative_intensity": 100, "raman_active": true, "kinetic_energy": "O 53%, Hf 27%, Ca 19%"}, {"frequency_cm-1": 244, "symmetry": "A′ (⊥ b)", "relative_intensity": 8, "raman_active": true, "kinetic_energy": "Ca 55%, O 30%"}, {"frequency_cm-1": 252, "symmetry": "A′ (⊥ b)", "relative_intensity": 5, "raman_active": true, "kinetic_energy": "O 59%, Ca 24%, Hf 16%"}, {"frequency_cm-1": 252, "symmetry": "A′ (⊥ b)", "relative_intensity": 61, "raman_active": true, "kinetic_energy": "O 72%, Hf 19%"}, {"frequency_cm-1": 281, "symmetry": "A′ (⊥ b)", "relative_intensity": 4, "raman_active": true, "kinetic_energy": "Ca 50%, Hf 24%, O 22%"}, {"frequency_cm-1": 290, "symmetry": "A′ (⊥ b)", "relative_intensity": 3, "raman_active": true, "kinetic_energy": "O 98%"}, {"frequency_cm-1": 299, "symmetry": "A″ (∥ b)", "relative_intensity": 15, "raman_active": true, "kinetic_energy": "O 80%"}, {"frequency_cm-1": 306, "symmetry": "A″ (∥ b)", "relative_intensity": 71, "raman_active": true, "kinetic_energy": "O 80%"}, {"frequency_cm-1": 316, "symmetry": "A″ (∥ b)", "relative_intensity": 4, "raman_active": true, "kinetic_energy": "O 87%"}, {"frequency_cm-1": 318, "symmetry": "A′ (⊥ b)", "relative_intensity": 66, "raman_active": true, "kinetic_energy": "O 73%"}, {"frequency_cm-1": 340, "symmetry": "A′ (⊥ b)", "relative_intensity": 20, "raman_active": true, "kinetic_energy": "O 87%"}, {"frequency_cm-1": 346, "symmetry": "A′ (⊥ b)", "relative_intensity": 22, "raman_active": true, "kinetic_energy": "O 88%"}, {"frequency_cm-1": 353, "symmetry": "A′ (⊥ b)", "relative_intensity": 2, "raman_active": true, "kinetic_energy": "O 96%"}, {"frequency_cm-1": 354, "symmetry": "A″ (∥ b)", "relative_intensity": 3, "raman_active": true, "kinetic_energy": "O 88%"}, {"frequency_cm-1": 381, "symmetry": "A′ (⊥ b)", "relative_intensity": 4, "raman_active": true, "kinetic_energy": "O 87%"}, {"frequency_cm-1": 386, "symmetry": "A′ (⊥ b)", "relative_intensity": 2, "raman_active": true, "kinetic_energy": "O 86%"}, {"frequency_cm-1": 423, "symmetry": "A′ (⊥ b)", "relative_intensity": 0, "raman_active": true, "kinetic_energy": "O 98%"}, {"frequency_cm-1": 433, "symmetry": "A″ (∥ b)", "relative_intensity": 0, "raman_active": true, "kinetic_energy": "O 99%"}, {"frequency_cm-1": 438, "symmetry": "A′ (⊥ b)", "relative_intensity": 0, "raman_active": true, "kinetic_energy": "O 99%"}, {"frequency_cm-1": 461, "symmetry": "A′ (⊥ b)", "relative_intensity": 8, "raman_active": true, "kinetic_energy": "O 86%"}, {"frequency_cm-1": 469, "symmetry": "A′ (⊥ b)", "relative_intensity": 2, "raman_active": true, "kinetic_energy": "O 100%"}, {"frequency_cm-1": 486, "symmetry": "A″ (∥ b)", "relative_intensity": 0, "raman_active": true, "kinetic_energy": "O 99%", "motion": "stretches Hf–O"}, {"frequency_cm-1": 498, "symmetry": "A″ (∥ b)", "relative_intensity": 3, "raman_active": true, "kinetic_energy": "O 99%", "motion": "stretches Hf–O"}, {"frequency_cm-1": 515, "symmetry": "A′ (⊥ b)", "relative_intensity": 98, "raman_active": true, "kinetic_energy": "O 99%", "motion": "stretches Hf–O"}, {"frequency_cm-1": 518, "symmetry": "A″ (∥ b)", "relative_intensity": 41, "raman_active": true, "kinetic_energy": "O 99%", "motion": "stretches Hf–O"}, {"frequency_cm-1": 525, "symmetry": "A″ (∥ b)", "relative_intensity": 49, "raman_active": true, "kinetic_energy": "O 99%", "motion": "stretches Hf–O"}, {"frequency_cm-1": 539, "symmetry": "A′ (⊥ b)", "relative_intensity": 81, "raman_active": true, "kinetic_energy": "O 99%", "motion": "stretches Hf–O"}, {"frequency_cm-1": 578, "symmetry": "A″ (∥ b)", "relative_intensity": 0, "raman_active": true, "kinetic_energy": "O 100%", "motion": "stretches Hf–O"}, {"frequency_cm-1": 585, "symmetry": "A″ (∥ b)", "relative_intensity": 0, "raman_active": true, "kinetic_energy": "O 100%", "motion": "stretches Hf–O"}, {"frequency_cm-1": 588, "symmetry": "A′ (⊥ b)", "relative_intensity": 2, "raman_active": true, "kinetic_energy": "O 100%", "motion": "stretches Hf–O"}, {"frequency_cm-1": 737, "symmetry": "A″ (∥ b)", "relative_intensity": 0, "raman_active": true, "kinetic_energy": "O 98%", "motion": "stretches Hf–O"}, {"frequency_cm-1": 775, "symmetry": "A′ (⊥ b)", "relative_intensity": 0, "raman_active": true, "kinetic_energy": "O 100%", "motion": "stretches Hf–O"}, {"frequency_cm-1": 798, "symmetry": "A″ (∥ b)", "relative_intensity": 0, "raman_active": true, "kinetic_energy": "O 100%", "motion": "stretches Hf–O"}]}, "structure": {"cell": {"a": 5.61, "b": 8.022, "c": 5.752, "beta": 89.91}, "sites": [["Sr", "1a", -0.0015, 0, -0.0039], ["Ca", "1a", 0.4754, 0, 0.5063], ["Ca", "1b", 0.4986, 0.5, 0.415], ["Ca", "1b", 0.9782, 0.5, 0.9064], ["Hf", "2c", 0.4884, 0.2531, 0.9591], ["Hf", "2c", 0.9896, 0.2522, 0.4565], ["O", "1a", 0.5664, 0, 0.9201], ["O", "1a", 0.8894, 0, 0.4405], ["O", "1b", 0.0891, 0.5, 0.4894], ["O", "1b", 0.3858, 0.5, 1.0015], ["O", "2c", 0.1965, 0.2093, 0.7491], ["O", "2c", 0.2914, 0.1982, 0.2582], ["O", "2c", 0.6947, 0.3063, 0.6648], ["O", "2c", 0.7904, 0.3024, 0.1591]], "relaxed_in": "r²SCAN", "starting_structure": "a calculated one from the Materials Project"}, "ground_state": {"method": "r²SCAN", "program": "dft", "energy_above_hull_meV_per_atom": 8, "magnetic_order": "none"}, "notes_on_the_results": {"notes": ["The second strongest line, at 515 cm⁻¹, is 98% as strong as the strongest, so a small error could make them change places.", "The Born charges, as means over directions and each element's atoms, are 2.45 for Sr, 2.43 for Ca, 5.54 for Hf and −2.66 for O. A line's dipole needn't follow from the mean Born charges, since their principal values run from −4.33 to −1.73 for O."]}, "run_times": {"this_property": ["r²SCAN DFPT Γ-point phonons, permittivity and Born charges with their ground state (20 atoms, 36 k-points, further k-points of its own for the field's response): 93 s on 16 vCPUs (AMD EPYC)."]}}